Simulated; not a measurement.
{"formula": "K3RuCl6", "space_group": "P2_1/c", "property": "Mössbauer parameters", "of": {"nucleus": "99Ru"}, "method": {"name": "r²SCAN+rVV10", "program": "dft", "known_error": "In our tests its isomer shifts missed 11 measured ones by 0.06 mm/s on average, of a range of 1.9."}, "notes": ["The parameters are for atoms at rest. Velocities are for the γ ray of 89.4 keV. The coupling is eQVzz, for the excited level's tabulated quadrupole moment Q of +231 mb (Stone, IAEA, INDC(NDS)-0833, 2021).", "The hyperfine field rests on the calculated magnetic order, leaves out its orbital and dipolar parts, which can be as large, and isn't given as a value. In our tests on two oxides, with parallel spins, it was 0.9 and 2.9 times the measured one.", "The isomer shift is against Ru metal, from the density at the nucleus by a straight line that is fitted to the measured shifts of 11 sites. Four of those are complex ions, which we calculated in salts of our own choice. We haven't compared this nucleus's calculated couplings with measured ones.", "The gradients are those of the magnetic state, whose order, uneven filling of the orbitals or slight distortion can give a site a gradient or an asymmetry that the structure's symmetry forbids.", "The gradient at Ru depends on how its open d shell is filled, which spin–orbit coupling, left out here, can change. In our tests on four salts of Fe with nearly degenerate d orbitals, the splittings were mostly 1.6 to 3 times too large.", "The remaining notes are on the crystal's structure and ground state.", "Without a U, the gap in r²SCAN+rVV10 of a compound with moments on an open d shell can be several times too narrow.", "r²SCAN+rVV10 can choose the wrong magnetic order, or give one to a crystal that really has none."], "caution": "The crystal's structure or ground state is in some doubt; see the notes after the results.", "values": {"sites": {"Ru": {"isomer_shift_mm_per_s": -0.66, "quadrupole_coupling_mm_per_s": 1.4, "Vzz_1e21_V_per_m2": 18.0, "asymmetry": 0.24, "Vzz_axis": "at 54° to its shortest bond (to Cl)", "contact_hyperfine_field_T": null}}}, "structure": {"cell": {"a": 6.931, "b": 7.565, "c": 12.336, "beta": 123.46}, "sites": [["K", "2a", 0, 0, 0], ["K", "4e", 0.2884, 0.0865, 0.7565], ["Ru", "2d", 0.5, 0, 0.5], ["Cl", "4e", 0.1807, 0.0237, 0.2814], ["Cl", "4e", 0.2657, 0.6612, 0.0514], ["Cl", "4e", 0.4009, 0.2262, 0.0528]], "relaxed_in": "r²SCAN+rVV10", "starting_structure": "a calculated one from the Alexandria database"}, "ground_state": {"method": "r²SCAN+rVV10", "program": "dft", "energy_above_hull_meV_per_atom": 23, "magnetic_order": "ferromagnetic", "kind_of_order_is_decided_in_this_method": false}, "notes_on_the_results": {"notes": ["At Ru the calculation gives a contact hyperfine field of −20.0 T, counted as positive along the crystal's net spin moment.", "By Löwdin's projections, Ru's d orbitals hold 6.75 electrons, and dxy + dx²−y² − (dxz + dyz)/2 − dz² is +0.55, with z along the axis of Vzz. These counts move charge from anions to cations, so they compare only between sites with like neighbours, and to about 0.03 electron. A positive imbalance makes Vzz more positive, but uneven p orbitals, which aren't counted, often outweigh it.", "The remaining notes are on the crystal's structure and ground state.", "The magnetic order is undecided, since the lowest states are too close to rank with confidence.", "The gap depends on the order: in r²SCAN+rVV10 and on the same k-points, another state, with opposed spins and no net moment, has a gap that is 0.07 eV wider.", "The ground state leaves out spin–orbit coupling, which is strong on Ru, and can change or remove the moments, and with them the order and any gap."]}, "run_times": {"this_property": ["r²SCAN+rVV10 single point with electric field gradients (20 atoms, 80 k-points, spin-polarised): 3.1 min on 16 vCPUs (Intel Xeon).", "r²SCAN+rVV10 single point (20 atoms, 80 k-points, spin-polarised): 1.8 min on 16 vCPUs (Intel Xeon).", "Together these used 78 vCPU-minutes."]}}